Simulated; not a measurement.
{"formula": "LaAuSb2", "space_group": "P4/nmm", "property": "relaxed structure and ground state", "method": {"name": "HSEsol", "program": "dft", "in_general": "The crystal is relaxed with density functional theory in a plane-wave PAW code, using HSEsol, a hybrid of PBEsol with a quarter of exact exchange at short range, with spin. DFT starts from a learned potential's guess (PET-MAD or PET-OMat) where that lies near the starting structure, and from the starting structure too where the guess goes far. A few collinear magnetic orders are tried wherever a moment survives, and the relaxation keeps the starting symmetry unless such an order lowers it. All this is at 0 K, for perfectly ordered crystals, without zero-point energy, spin–orbit coupling, a Hubbard U or long-range dispersion forces. Here r²SCAN relaxes each crystal first and searches its magnetic orders. HSEsol then relaxes it again on a coarser k-mesh, and its energy is corrected to the usual mesh by the change that r²SCAN shows between the two. In HSE06, where we tested it, that leaves an error of about 2 meV per atom in an insulator, and up to 20 in a metal. Where both functionals give a crystal no moments and a gap of over 0.15 eV, and r²SCAN shows that the coarser mesh displaces its structure, that is corrected in the same way.", "caveats": ["HSEsol keeps HSE06's screening length, which HSE06's authors chose partly by its agreement with 13 solids' measured band gaps."]}, "notes": ["HSEsol began from r²SCAN's result, and ran on a coarser k-mesh. Its energy is corrected to the usual mesh by the change that r²SCAN shows between the two, which in a metal leaves it uncertain by 5 to 20 meV per atom."], "structure": {"origin_choice": 2, "cell": {"a": 4.383, "c": 10.553}, "sites": [["La", "2c", 0.25, 0.25, 0.2537], ["Au", "2a", 0.75, 0.25, 0], ["Sb", "2b", 0.75, 0.25, 0.5], ["Sb", "2c", 0.25, 0.25, 0.8309]], "relaxed_in": "HSEsol", "starting_structure": "a measured one from the Crystallography Open Database", "before_relaxation": {"space_group": "P4/nmm", "origin_choice": 2, "cell": {"a": 4.436, "c": 10.432}, "sites": [["La", "2c", 0.25, 0.25, 0.2468], ["Au", "2a", 0.75, 0.25, 0], ["Sb", "2b", 0.75, 0.25, 0.5], ["Sb", "2c", 0.25, 0.25, 0.8306]]}}, "values": {"volume_Å3_per_atom": 25.34, "density_g_per_cm3": 9.49, "formation_energy_eV_per_atom": -0.913, "band_gap_eV": 0.0, "magnetic_order": "none"}, "measured": ["Measured at an unlisted temperature: a = 4.436 Å and c = 10.432 Å (Journal of Alloys and Compounds 245, 5, 1996; COD 1510213). The relaxed volume is 1.2% smaller. In the measured cell, the relaxed fractional coordinates put every atom within 0.08 Å of its measured place."], "notes_on_the_results": {"notes": ["Relaxed LaAuSb₂: space group P4/nmm, 8 atoms in the primitive cell, 25.34 Å³ per atom, 9.49 g/cm³", "Neighbours: La has 8 Sb (4 at 3.23 and 4 at 3.40 Å) and 4 Au at 3.46 Å [distorted cuboctahedron]. Au has 4 Sb at 2.83 Å, 4 Au at 3.10 Å and 4 La at 3.46 Å. Sb1 has 4 Sb at 3.10 Å and 4 La at 3.40 Å. Sb2 has 4 Au at 2.83 Å and 4 La at 3.23 Å.", "Formation energy: −0.913 eV per atom, from double hcp La (space group P6_3/mmc), fcc Au (space group Fm-3m) and rhombohedral Sb (space group R-3m).", "Magnetism: no moments. No lower state with moments came from a search in r²SCAN.", "r²SCAN had relaxed the crystal to 26.51 Å³ per atom.", "Band gap (HSEsol): none, so it is a metal."]}, "run_times": {"this_calculation": ["r²SCAN single point, 7 runs (8 atoms): from 6 s (144 k-points, light settings) to 22 s (432 k-points) on 4 vCPUs, summing to 91 s.", "r²SCAN relaxation (8 atoms, 192 k-points, 6 steps): 27 s on 4 vCPUs (Intel Xeon).", "r²SCAN relaxation (8 atoms, 432 k-points, 4 steps): 7 s on 16 vCPUs (AMD EPYC).", "HSEsol relaxation (8 atoms, 64 k-points, 5 steps): 2.1 min on 16 vCPUs (AMD EPYC).", "Together these used 43 vCPU-minutes."]}}